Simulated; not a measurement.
{"molecule": "AlMe2(hmds)", "what": "The cross section and rate for the ionisation of (bis(trimethylsilyl)amido)dimethylaluminium by electrons, with its polarisability, in the gas", "formula": "C8H24AlNSi2", "ligands": {"Me": "methyl", "hmds": "bis(trimethylsilyl)amido"}, "about": "Each species is calculated as one molecule in vacuum, in its lowest form found. Molecules are chosen to fill series, and some have never been made.", "series": ["The ions of Al(hmds)X2, in the gas", "The ions of AlMe2X, in the gas"], "method": {"structure": "The lowest form found of the neutral, a singlet, from starts that the learned potential OrbMol-v2 proposed. It was relaxed in ωB97X-D3(BJ), in PySCF.", "cross_section": "The binary-encounter-Bethe (BEB) model of Kim and Rudd (Phys. Rev. A 50, 3954), a formula with no fitted constant, on the binding and kinetic energies of Hartree–Fock orbitals from PySCF 2.15.1. Those are in def2-TZVP. The level with the largest share (95%) of the orbital that ωB97X-D3(BJ)'s ion lacks is moved to ωB97M-V's vertical ionisation energy, as is any that lies above that, and the others keep Hartree–Fock's energies, which are often too deep. The rates depend strongly on those levels, so they're rougher than the peak. It's the total over all the ions that a collision gives, but leaves out excitation followed by autoionisation. Orbitals of like energies are listed together. Atoms beyond Ne have that basis uncontracted, and SBKJC core potentials, after Huo and Kim (Chem. Phys. Lett. 319, 576). Ionisation from those cores is left out.", "on_G₀W₀'s_levels": "The same sum, on ωB97X-D3(BJ)'s orbitals in that basis, with their binding energies from PySCF's G₀W₀ (density-fitted, by analytic continuation), and with no level moved. Each estimates a band of the photoelectron spectrum, without spin–orbit coupling, though beyond about 20 eV a real band often breaks up into satellites. Levels that DFT puts deeper than 40 eV only keep DFT's energies, and are marked so. A level's make-up is Löwdin's, in the free atoms' orbitals.", "dipole_and_polarisability": "ωB97M-V without its VV10 term, in PySCF, with all electrons in x2c-TZVPPall and diffuse functions. The polarisability is the electronic part alone, from the dipole in small static fields."}, "checks_against_measurements": ["On 13 measured peak cross sections of main-group molecules (etchants, CO2 and halides of Si, Ga, Ge and Sn), BEB on Hartree–Fock's levels is off by a mean of 1.54 Å² (20.6%), and it misses the limits that were set beforehand (20% in values, 50% in their differences, and 85% of those with the right sign). Its mean signed error is -9.8%, and its largest is 3.71 Å². Its differences between related molecules are 38% off, and 10 of the 11 that are clearly not zero have the right sign. On those 13, BEB on G₀W₀'s levels is off by 22.7%, and misses the limits too. On 7 more (alcohols, oxides of nitrogen and C2H2), which are too few to judge, the two are off by 12.5% and 20.6%, or 16.1% and 19.5% with a rough value for SiMe4.", "The rates, and the cross sections away from the peak, aren't checked.", "On 240 measured photoelectron bands up to 20 eV, of 50 small closed-shell molecules with no metal (matched in order), G₀W₀ is off by a mean of 0.24 eV (1.6%) and at most 1.0 eV, which passes the limit of 3% that was set beforehand. On 58 measured first bands of closed shells, many with heavy atoms, G₀W₀ is off by a mean of 0.15 eV (1.3%) and at most 0.5 eV, which passes the limit of 3% that was set beforehand. Radicals' aren't checked.", "On 16 measured polarisabilities (of hydrides, halides, three metallocenes and OsO4), ωB97M-V is off by a mean of 0.31 Å³ (3.6%), which passes the limit of 6% that was set beforehand, as do its trends. It had no case like this one, so this counts as unchecked."], "vertical_ionisation_energy_eV": {"ωB97M-V": 8.46, "PBE0-D3(BJ)": 8.06, "r²SCAN-D4": 7.84, "B2GP-PLYP-D3(BJ)": 8.48}, "Hartree–Fock_orbitals_[binding_eV,kinetic_eV,electrons]": [[9.7, 37.0, 2, "moved to the ionisation energy"], [10.9, 28.4, 2], [11.1, 33.8, 2], [11.6, 29.7, 4], [12.4, 25.7, 2], [12.6, 29.0, 2], [13.0, 33.0, 2], [14.1, 26.5, 6], [14.4, 26.1, 8], [14.7, 24.9, 6], [15.1, 24.5, 6], [15.5, 23.3, 6], [15.8, 22.6, 2], [16.7, 23.2, 2], [18.2, 24.6, 2], [24.8, 32.5, 8], [25.2, 32.5, 4], [25.9, 32.8, 2], [26.3, 28.5, 2], [29.6, 42.8, 2], [304.6, 435.9, 16], [421.4, 601.8, 2]], "BEB_cross_section_Å²": {"10 eV": 0.282, "12 eV": 0.934, "15 eV": 3.55, "20 eV": 11.7, "30 eV": 23.0, "50 eV": 32.1, "70 eV": 33.8, "100 eV": 32.6, "200 eV": 25.4, "500 eV": 14.6, "1000 eV": 8.81}, "its_peak": {"eV": 72, "Å²": 33.8}, "BEB_rate_coefficient_for_Maxwellian_electrons_m³_per_s": {"kT = 2 eV": {"value": 6.8e-16, "with_the_methods'_highest_and_lowest_ionisation_energies": [6.8e-16, 8.4e-16]}, "kT = 3 eV": {"value": 5.8e-15, "with_the_methods'_highest_and_lowest_ionisation_energies": [5.8e-15, 6.4e-15]}, "kT = 5 eV": {"value": 4.1e-14, "with_the_methods'_highest_and_lowest_ionisation_energies": [4.1e-14, 4.3e-14]}, "kT = 10 eV": {"value": 2.3e-13, "with_the_methods'_highest_and_lowest_ionisation_energies": [2.3e-13, 2.3e-13]}}, "on_G₀W₀'s_levels": {"G₀W₀_levels_[binding_eV,kinetic_eV,electrons,make-up]": [[8.8, 38.7, 2, "49% N 2p, 40% C 2p"], [10.1, 28.8, 2, "69% C 2p"], [10.1, 35.3, 2, "52% C 2p, 27% N 2p"], [10.7, 30.5, 4, "66% C 2p"], [11.5, 27.9, 4, "53% C 2p"], [11.8, 33.7, 2, "39% C 2p, 33% N 2p"], [12.9, 28.1, 2, "47% C 2p, 23% H 1s"], [13.5, 26.6, 12, "59% C 2p, 38% H 1s"], [13.8, 25.3, 6, "59% C 2p, 36% H 1s"], [14.2, 24.9, 6, "59% C 2p, 33% H 1s"], [14.6, 23.2, 8, "56% C 2p, 30% H 1s"], [15.2, 23.2, 2, "44% C 2p, 20% N 2p"], [16.4, 24.6, 2, "33% N 2p, 31% C 2p"], [21.8, 33.3, 8, "51% C 2s, 38% H 1s"], [22.1, 33.2, 4, "50% C 2s, 38% H 1s"], [22.5, 34.7, 2, "45% C 2s, 32% H 1s"], [22.9, 28.5, 2, "47% C 2s, 32% H 1s"], [24.7, 41.3, 2, "53% N 2s"], [278.7, 435.5, 16, "99% C 1s", "DFT's"], [390.3, 601.3, 2, "100% N 1s", "DFT's"]], "BEB_cross_section_Å²": {"10 eV": 0.186, "12 eV": 1.38, "15 eV": 5.39, "20 eV": 14.8, "30 eV": 27.4, "50 eV": 36.7, "70 eV": 38.1, "100 eV": 36.4, "200 eV": 28.1, "500 eV": 16.1, "1000 eV": 9.63}, "its_peak": {"eV": 68, "Å²": 38.1}, "BEB_rate_coefficient_for_Maxwellian_electrons_m³_per_s": {"kT = 2 eV": 9e-16, "kT = 3 eV": 7.6e-15, "kT = 5 eV": 5.2e-14, "kT = 10 eV": 2.7e-13}, "agreement": "Its first level, at 8.83 eV, is 4% above ωB97M-V's vertical ionisation energy. Its peak is 13% above that on Hartree–Fock's levels, and its rate at kT = 3 eV is 32% above theirs."}, "in_ωB97M-V": {"dipole_moment_D": 0.3, "mean_polarisability_Å³": 26.4}, "atoms_in_ωB97X-D3(BJ)_Å": "Al 0.000 0.000 0.000; C -1.775 -0.734 -0.347; H -2.091 -0.487 -1.377; H -2.542 -0.312 0.325; H -1.805 -1.832 -0.256; C 0.222 1.881 0.469; H -0.008 2.036 1.539; H 1.253 2.239 0.307; H -0.462 2.537 -0.096; C 1.080 -3.934 0.634; Si 1.622 -2.218 1.150; C 0.495 -1.626 2.539; C 3.385 -2.302 1.772; N 1.446 -1.070 -0.112; Si 2.466 -0.808 -1.466; C 2.984 -2.420 -2.265; C 1.446 0.200 -2.688; C 4.001 0.169 -1.024; H 1.709 -4.318 -0.185; H 1.146 -4.646 1.474; H 0.038 -3.922 0.278; H 0.796 -0.629 2.901; H -0.561 -1.577 2.219; H 0.525 -2.311 3.401; H 4.070 -2.639 0.976; H 3.731 -1.315 2.119; H 3.475 -3.012 2.609; H 2.106 -3.010 -2.572; H 3.605 -2.237 -3.158; H 3.577 -3.034 -1.569; H 2.022 0.433 -3.598; H 1.133 1.169 -2.260; H 0.542 -0.350 -3.003; H 3.729 1.132 -0.564; H 4.615 0.378 -1.915; H 4.626 -0.381 -0.303", "run_times": ["ωB97X-D3(BJ) relaxations of a neutral species, with its vibrations, and its single points in four functionals and with spin–orbit coupling, and its ions at that structure, its Hartree–Fock orbitals and its dipole in small fields, in PySCF (36 atoms): 2,440 s on 16 vCPUs (AMD EPYC).", "ωB97X-D3(BJ) single points of a neutral and its cation, with the neutral's Hartree–Fock orbitals and G0W0 levels, in PySCF (36 atoms): 383 s on 16 vCPUs (Intel Xeon)."]}